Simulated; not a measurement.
{"formula": "PuRh2Au", "space_group": "P4/mmm", "property": "plasma frequency and Fermi velocity", "method": {"name": "r²SCAN", "program": "The DFT code and BoltzTraP2 26.3.1", "known_error": "In our tests on 28 metals, its plasma frequencies missed the measured ones by 13% in the median and were mostly too high, most of all in the magnets Fe and FeSn, at 1.7 and 2.6 times the measured."}, "notes": ["BoltzTraP2 interpolated the bands from 1728 irreducible k-points. The sums over the Fermi surface are at 300 K, without spin–orbit coupling. The plasma frequency is Drude's, unscreened. All electrons are taken to have one mean free path λ, which isn't calculated. Correlations that make electrons heavier are left out.", "In reality an actinide's 5f bands are much changed by spin–orbit coupling and by correlation, which are left out, so these figures are only a rough guide wherever those bands reach the Fermi level.", "These are the figures of the magnetic order that is given, and can change much with that order.", "The remaining notes are on the crystal's structure and ground state.", "A partly filled 5f shell has several states in r²SCAN, and a calculation can end in one that is up to 0.1 eV per atom above the lowest, with another gap and another ranking of the magnetic orders. In our tests, r²SCAN's volumes for metals with moments on plutonium ran from 6% too small to 10% too large.", "The ground state's moments on plutonium are the spins alone, without the orbital moments that spin–orbit coupling brings. The real moments on plutonium, and their order, may be quite different, and in many such metals they vanish.", "DFT can miss strong correlation in the 5f bands of plutonium, so the real states at the Fermi level may be quite different.", "r²SCAN can give a metal moments that are too large, or that the real one lacks, and can choose the wrong order."], "structure": {"cell": {"a": 4.232, "c": 3.867}, "sites": [["Pu", "1a", 0, 0, 0], ["Rh", "2e", 0, 0.5, 0.5], ["Au", "1c", 0.5, 0.5, 0]], "relaxed_in": "r²SCAN", "starting_structure": "a calculated one from the Alexandria database"}, "values": {"plasma_frequency_eV": 4.72, "rms_fermi_velocity_1e5_m_per_s": 4.4, "resistivity_times_mean_free_path_1e-16_ohm_m2": 12.1, "lowest_plasma_frequency_eV": 4.38, "highest_plasma_frequency_eV": 4.88, "resistivity_times_mean_free_path_along_best_axis_1e-16_ohm_m2": 11.1, "resistivity_times_mean_free_path_along_worst_axis_1e-16_ohm_m2": 14.9, "spin_polarisation_of_current_percent": -5}, "ground_state": {"method": "r²SCAN", "program": "dft", "energy_above_hull_meV_per_atom": 0, "magnetic_order": "ferromagnetic"}, "notes_on_the_results": {"notes": ["The plasma frequency is 4.88 eV in the ab plane and 4.38 along c, with a root mean square of 4.72.", "The resistivity times λ is 11.1 × 10⁻¹⁶ Ω m² in the ab plane and 14.9 along c, with a harmonic mean of 12.1.", "The mean plasma frequency is 3.25 eV for the majority spin and 3.42 eV for the minority spin, which add in squares. In these sums the two spins have 0.60 and 0.16 states per eV and atom, with root-mean-square velocities of 3.41 and 6.93 × 10⁵ m/s. With one relaxation time, the current's spin polarisation is 5%, in favour of the minority spin."]}, "run_times": {"this_property": ["r²SCAN single point with band energies, 9 runs (4 atoms, 2,904 k-points, spin-polarised): from 34 s (bands at 666 k-points) to 70 s (bands at 320 k-points) on 16 vCPUs (Intel Xeon), summing to 7.9 min.", "BoltzTraP2, band interpolation and Boltzmann transport, 4 runs (4 atoms, 13 bands): from 16 s (270 irreducible k-points) to 64 s (1,728 irreducible k-points) on 4 vCPUs (AMD EPYC), summing to 1.9 min.", "Together these used 2.2 vCPU-hours."]}}